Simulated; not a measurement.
{"step": "Si–F → bare Si + F in a nearby bond, in a cell of charge +1", "site": "a dangling bond on Si, backed by two Si and one Ge (a model of the Pb1 centre)", "place": "1.0 Å into the Si₀.₇₅Ge₀.₂₅ from interface 1, strained Si₀.₇₅Ge₀.₂₅(001) under SiO₂", "stack": "SiO₂ on strained Si₀.₇₅Ge₀.₂₅(001)", "series": ["F that leaves one passivated site, to end in a nearby bond (at H109, a dangling bond on Si, backed by two Si and one Ge (a model of the Pb1 centre)) in a stack of SiO₂ on strained Si₀.₇₅Ge₀.₂₅(001), by the charge", "the step X–F → bare X + F in a nearby bond, in a cell of charge +1 (X is the site's own atom), at the dangling bonds in a stack of SiO₂ on strained Si₀.₇₅Ge₀.₂₅(001)"], "model": "The clean cell has 208 atoms and is 10.9 × 10.9 Å in the plane. It repeats 18 Å of Si₀.₇₅Ge₀.₂₅ and 12 Å of amorphous SiO₂, with no vacuum. In the plane the Si₀.₇₅Ge₀.₂₅ has r²SCAN's lattice constant of Si (a = 5.444 Å). The alloy is ordered, but its atoms that bond to the film's anions are all Si, and so are those that bear H. Its band edges are those of a 16-atom cell of another order, which in r²SCAN lay within 0.06 eV (about 10% of the gap) of the mean of six random 64-atom ones. The film is one small, fully bonded network of about 2.2 g/cm³, which stands in for the glass. The channel's atoms with one, two and three bonds to O number 2, 5 and 2 at interface 1, and 2, 5 and 0 at interface 2. The cell has the bonds of a model of SiO₂ on Si(001). That is one of 48 networks that were annealed by switching bonds under a model of springs, with six H atoms on chosen sorts of site. The learned potential PET-MAD relaxed the lowest, and r²SCAN chose among eight for a low energy, a clean gap, a small field in the channel and a usual density. The cell was aged until 47 anneals and pushes with PET-MAD proposed nothing that r²SCAN put 0.01 eV lower. r²SCAN then relaxed its atoms and its period. A real interface has many local structures, and this is only one. The disorder of so small a cell leaves a built-in field of about 0.5 V/nm in the film, in HSE06, which shifts its levels with depth. The alloy's order has two planes of pure Si and two of half Ge in turn, which a trend with depth will follow. The three planes beside interface 2 have no Ge.", "method": "Plane-wave PAW DFT in our DFT code, with waves that fade out about a cutoff of 510 eV and end at 561, the one k-point (¼, ¼, ¼) and 0.01 eV of Gaussian smearing. A model of springs sketched routes for this step, with its possible partners and the sides from which they meet. A learned potential followed those, and proposed 4 routes. The meta-GGA r²SCAN took a single point at each one's top, and relaxed the ends of the lowest 3, with all atoms free in a fixed lattice. It ran a climbing-image nudged elastic band of five inner images on 1 of them. The screened hybrid HSE06 then relaxed that route's ends and band again. The values in the double range-separated hybrid HISS are single points on HSE06's structures. A charge's periodic images are removed by this study's own solution of Komsa and Pasquarello's model for layered dielectrics. A band edge is the bulk's in the same functional, lined up by the potential in its layer. Every functional's start, top and end were solved with a search for lower electronic states. This is one step at one site of one model, and another mechanism can be lower. The energies have no vibrations, tunnelling or temperature.", "known_errors": "Against 10 measured activation energies of H₂'s reaction with dangling bonds and of the H's loss, with zero-point terms, HSE06 was 0.35 eV off on average (16% of their size). That missed our marks, but beat predicting no change between like cases. The others' mean misses were: HISS 0.36 eV (17%), r²SCAN 0.39 eV (18%). At the Si and Ge of a channel, its barriers counted from H₂ in the gas were on average 0.33 eV too low (21%), and its energies to free an H atom 0.48 eV too high (18%). Some of the measured barriers count from H₂ dissolved in the oxide, which could move that first error by 0.1 eV (6%) either way. Those are all in Si, SiGe, SiC or SiO₂, and no other material's, passivant's or step's energy was checked. In 162 cases drawn at random, a wider search from another seed found a top over 0.1 eV lower in r²SCAN for 11, by up to 1.05 eV (65% of its barrier). In 124 cases, VASP's r²SCAN barrier on the same structures differed by 0.01 eV on average (0.9%). A site alone was relaxed once from the clean stack's structure, with no search for lower forms. ", "notes": ["In HSE06 and r²SCAN F209 ends on Si101 alone, and not midway in a bond.", "In r²SCAN another route's end, with the products placed otherwise, lies 0.45 eV under this one's, so the barrier from there is that much higher.", "In HSE06, HISS and r²SCAN the start has a hole in the stack's own bands, or on atoms further from the site. Its energy then may depend on this thin cell, so no barrier or reaction energy uses it."], "conventions": "The reaction energy is the end's less the start's. Each is this route's own local minimum, with the reactants or the products side by side, and their lowest form can lie well under it. Atoms keep their numbers in the clean stack, but for added ones and the site's own H, which follow those, and z runs across the layers. Each near atom is given in one periodic image, so a bond may cross the cell's edge. An IAO charge is an atom's charge in our DFT code's intrinsic atomic orbitals. This thin cell's gap is wider than the bulk's, so it can hold a carrier on atoms that it would leave in a thick layer.", "bonds_in_HSE06": {"broken": ["Ge93–Si101", "Si102–F209"], "formed": ["Si101–F209"]}, "reverse_barrier_eV": {"HSE06": 0.06, "HISS": 0.08, "r²SCAN": 0.08}, "eV over the neutral passivated site alone and a hole at the valence edge of Si₀.₇₅Ge₀.₂₅": {"top": {"HSE06": 2.33, "HISS": 2.33, "r²SCAN": 2.47}, "end": {"HSE06": 2.27, "HISS": 2.25, "r²SCAN": 2.39}}, "paths": {"HSE06": {"distance_along_it_angstrom": [0.0, 0.47, 0.97, 1.43, 1.91, 2.32, 2.72], "uncorrected_energy_eV": [0.0, 0.07, 0.35, 1.1, 1.91, 1.88, 1.86], "lengths_angstrom": {"Ge93–Si101": [2.41, 2.41, 2.43, 2.73, 3.25, 3.49, 3.5], "Si94–F209": [3.37, 3.25, 3.06, 2.92, 2.87, 2.92, 2.98], "Si101–F209": [3.95, 3.6, 3.11, 2.54, 1.95, 1.68, 1.63], "Si102–F209": [1.61, 1.61, 1.61, 1.65, 1.79, 2.15, 2.45]}}, "r²SCAN": {"distance_along_it_angstrom": [0.0, 0.44, 1.0, 1.47, 2.0, 2.47, 2.86], "uncorrected_energy_eV": [0.0, 0.06, 0.36, 1.02, 2.05, 2.0, 1.98], "lengths_angstrom": {"Ge93–Si101": [2.41, 2.41, 2.43, 2.63, 3.25, 3.49, 3.49], "Si94–F209": [3.39, 3.27, 3.06, 2.9, 2.87, 2.95, 3.01], "Si101–F209": [3.96, 3.63, 3.08, 2.5, 1.88, 1.66, 1.63], "Si102–F209": [1.61, 1.61, 1.62, 1.66, 1.85, 2.3, 2.53]}}}, "electrons_in_HSE06": {"gap of Si₀.₇₅Ge₀.₂₅, eV": 0.91, "start": {"iao_charges": {"F209": -0.53, "Si102": 0.55, "Si94": -0.16, "Si101": 1.12}, "hirshfeld_spins": {"Ge25": 0.02, "Si22": 0.02, "Ge31": 0.02, "Ge33": 0.02}}, "top": {"iao_charges": {"F209": -0.48, "Si102": 0.38, "Si94": -0.11, "Si101": 1.37}, "hirshfeld_spins": {"Ge93": 0.41, "Si101": 0.08}, "localised orbitals over the valence edge of Si₀.₇₅Ge₀.₂₅": [{"eV": 0.0, "spin": "down", "filling": 0.0, "largest_shares": {"Ge93": 0.34, "Si101": 0.06, "Si87": 0.06}}]}, "end": {"iao_charges": {"F209": -0.52, "Si102": 0.21, "Si94": -0.13, "Si101": 1.49}, "hirshfeld_spins": {"Ge93": 0.48}, "localised orbitals over the valence edge of Si₀.₇₅Ge₀.₂₅": [{"eV": 0.32, "spin": "down", "filling": 0.0, "largest_shares": {"Ge93": 0.36, "Si87": 0.06, "Si82": 0.06}}]}}, "ends_in_HSE06": {"start": [{"atom": "F209", "bonds_angstrom": {"Si102": 1.608}}, {"atom": "Si102", "bonds_angstrom": {"F209": 1.608, "Si97": 2.338, "Si94": 2.341, "Ge91": 2.366}, "bond_angles_degrees": [94.5, 110.1, 111.5, 111.7, 112.2, 116.1]}, {"atom": "Si94", "bonds_angstrom": {"Si101": 2.34, "Si102": 2.341, "Si86": 2.346, "Si85": 2.363}, "bond_angles_degrees": [98.1, 104.7, 105.4, 111.6, 116.2, 118.6]}, {"atom": "Si101", "bonds_angstrom": {"O171": 1.624, "O144": 1.639, "Si94": 2.34, "Ge93": 2.409}, "bond_angles_degrees": [106.6, 106.9, 108.2, 108.7, 110.0, 116.2]}], "end": [{"atom": "F209", "bonds_angstrom": {"Si101": 1.63}}, {"atom": "Si102", "bonds_angstrom": {"Ge91": 2.302, "Si94": 2.331, "Si97": 2.391}, "bond_angles_degrees": [116.3, 119.2, 120.0]}, {"atom": "Si94", "bonds_angstrom": {"Si101": 2.316, "Si86": 2.326, "Si102": 2.331, "Si85": 2.355}, "bond_angles_degrees": [85.4, 91.0, 109.5, 116.3, 117.8, 126.4]}, {"atom": "Si101", "bonds_angstrom": {"O171": 1.609, "O144": 1.616, "F209": 1.63, "Si94": 2.316}, "bond_angles_degrees": [96.4, 100.7, 107.1, 115.4, 116.4, 116.8]}]}, "near_atoms_in_HSE06_angstrom": {"start": {"F209": [0.66, 1.05, 0.33], "Si102": [0.97, 0.72, -1.21], "Si101": [-1.89, -1.66, -1.01], "O171": [-2.38, -0.81, 0.28], "O152": [-1.71, 1.68, 0.96], "O197": [2.05, -1.61, 0.61], "O144": [-0.81, -2.81, -0.53], "Si94": [-0.81, -0.17, -2.45], "Si97": [2.58, -0.9, -0.73], "O173": [0.17, -1.64, 2.56], "Si123": [-2.89, 0.58, 0.95], "Si138": [1.75, -1.57, 2.2], "O177": [2.39, -0.2, 2.73], "Si125": [-1.16, 3.19, 1.23], "O191": [0.4, 3.63, 1.02], "Ge91": [1.9, 2.58, -2.34], "O107": [2.84, -2.04, -1.85], "Si104": [0.23, -3.96, -1.07], "O108": [4.08, -0.26, -0.74], "Si86": [0.45, -1.53, -3.89], "Si85": [-2.21, 1.31, -3.65], "Si81": [3.26, 1.21, -3.75], "Ge93": [-3.6, -2.81, -2.25], "O174": [-3.26, -3.85, 1.29], "Si90": [4.75, 0.13, -2.24], "Si73": [1.86, -0.12, -5.11]}, "top, those over 0.1 Å from the start": {"F209": [0.0, 0.0, 0.0], "Si102": [0.94, 0.54, -1.42], "Si101": [-1.31, -1.25, -0.74], "O144": [-0.64, -2.68, -0.44], "Si94": [-0.82, -0.23, -2.74], "Ge91": [1.84, 2.6, -2.23], "Si86": [0.48, -1.67, -3.99], "Ge93": [-3.64, -2.83, -2.36]}, "end, those over 0.1 Å from the start": {"F209": [-0.04, -0.33, 0.25], "Si102": [1.11, 0.68, -1.66], "Si101": [-1.17, -1.19, -0.55], "O171": [-2.5, -0.77, 0.24], "O197": [2.15, -1.6, 0.64], "O144": [-0.73, -2.75, -0.44], "Si94": [-0.82, -0.21, -2.62], "O191": [0.45, 3.55, 1.0], "Ge91": [1.89, 2.74, -2.33], "Si86": [0.45, -1.63, -3.95], "Ge93": [-3.66, -2.82, -2.39]}}, "in_a_second_code_eV": {"about": "r²SCAN single points on the same structures, over the start and uncorrected.", "VASP 6.6.1": {"top": 2.06, "end": 1.99}, "our DFT code": {"top": 2.05, "end": 1.98}}, "run_times": ["r²SCAN relaxation in our DFT code (208 atoms): 37 s on 16 vCPUs (AMD EPYC).", "r²SCAN single point with a search for lower states in our DFT code, 5 runs (208 atoms): 97 to 419 s each on 16 vCPUs (AMD EPYC, AMD EPYC 9755, Intel Xeon).", "searches for saddles and their ends with a learned potential, and not DFT (208 atoms): 24 s on one shared H100.", "r²SCAN single point in our DFT code, 4 runs (208 atoms): 60 to 105 s each on 16 vCPUs (AMD EPYC).", "r²SCAN relaxation of a reaction's end in our DFT code, 7 runs (208 atoms): 112 to 244 s each on 16 vCPUs (AMD EPYC, Intel Xeon).", "r²SCAN elastic band in our DFT code (208 atoms): 1,792 s on 16 vCPUs (Intel Xeon).", "HSE06 relaxation in our DFT code (208 atoms): 221 s on 16 vCPUs (AMD EPYC).", "HSE06 single point with a search for lower states in our DFT code, 4 runs (208 atoms): 33 to 35 s each on one H100.", "HSE06 relaxation of a reaction's end in our DFT code, 3 runs (208 atoms): 414 to 981 s each on 16 vCPUs (Intel Xeon).", "HSE06 elastic band in our DFT code (208 atoms): 3,038 s on 32 vCPUs (AMD EPYC).", "HSE06 single point with a search for lower states in our DFT code (208 atoms): 455 s on 32 vCPUs (AMD EPYC).", "HISS single point with a search for lower states in our DFT code, 3 runs (208 atoms): 44 to 46 s each on one H100.", "HISS single point with a search for lower states in our DFT code (208 atoms): 58 s on one H200.", "HISS single point with a search for lower states in our DFT code (208 atoms): 576 s on 32 vCPUs (AMD EPYC)."]}